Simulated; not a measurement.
{"formula": "In9SnTe6", "space_group": "I4/m", "property": "Mössbauer parameters", "of": {"nucleus": "119Sn"}, "method": {"name": "r²SCAN+rVV10", "program": "dft", "known_error": "In our tests its isomer shifts missed 27 measured ones by 0.12 mm/s on average, and its splittings were typically a quarter off, and too large for tin(II)."}, "notes": ["The parameters are for atoms at rest. Velocities are for the γ ray of 23.87 keV. The splitting has the sign of eQVzz, for the excited level's tabulated quadrupole moment Q of −132 mb (Stone, IAEA, INDC(NDS)-0833, 2021).", "The isomer shift is against CaSnO₃ or SnO₂, from the density at the nucleus by a straight line that is fitted to the measured shifts of 27 sites. How well it ranks similar crystals hasn't been tested.", "Spin–orbit coupling is left out, which can move the gradients at and beside In, Sn and Te. In our tests it moved some heavy elements' by next to nothing, and Bi's in Bi₂Se₃ by over half."], "values": {"sites": {"Sn": {"isomer_shift_mm_per_s": 3.44, "quadrupole_splitting_mm_per_s": 0.48, "Vzz_1e21_V_per_m2": -5.83, "asymmetry": 0, "Vzz_axis": "along c (towards a neighbouring Te)"}}}, "structure": {"cell": {"a": 8.759, "c": 12.499}, "sites": [["In", "2a", 0, 0, 0], ["In", "16i", 0.1199, 0.3292, 0.333], ["Sn", "2b", 0, 0, 0.5], ["Te", "4e", 0, 0, 0.2529], ["Te", "8h", 0.1693, 0.3411, 0]], "relaxed_in": "r²SCAN+rVV10", "starting_structure": "a calculated one, made by putting other elements into a structure from the Materials Project or the Crystallography Open Database and relaxing it with the learned potential PET-OMat"}, "ground_state": {"method": "r²SCAN+rVV10", "program": "dft", "energy_above_hull_meV_per_atom": 91, "magnetic_order": "none"}, "notes_on_the_results": {"notes": ["At Sn, a coarser mesh of k-points changes the quadrupole splitting by 0.03 mm/s.", "By Löwdin's projections, Sn's valence shell holds 1.83 s and 1.95 p electrons, of which the p orbital along the axis of Vzz holds 0.69 electrons, and the two across it 0.63 each on average. These counts move charge from anions to cations, so they compare only between sites with like neighbours, and to about 0.03 electron. In our tests an imbalance of under 0.2 electron followed the gradient poorly. In a few test crystals an s electron was worth about +3.6 mm/s of shift, and a p electron −0.4."]}, "run_times": {"this_property": ["r²SCAN+rVV10 single point with electric field gradients, 2 runs (16 atoms): 15 s (200 k-points) and 18 s (432 k-points) on 16 vCPUs (AMD EPYC).", "r²SCAN+rVV10 single point (16 atoms, 200 k-points): 19 s on 16 vCPUs (Intel Xeon).", "Together these used 14 vCPU-minutes."]}}